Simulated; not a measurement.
{"formula": "Sr2AgGa7", "space_group": "P-4m2", "property": "electric field gradients and quadrupole couplings", "method": {"name": "r²SCAN", "program": "dft", "known_error": "In our tests on 74 crystals, 83 quadrupole couplings of various elements lay typically 10% from the measured ones, and within 25% four times in five, though small ones can be far off."}, "notes": ["The gradients are for atoms at rest. Vzz is the tensor's principal value of largest size. A coupling is the size of eQVzz/h, for the isotope's tabulated quadrupole moment Q (Stone, IAEA, INDC(NDS)-0833, 2021). A site's number counts its element's sites in the structure's order."], "caution": "Some of these results are doubtful; see the notes after them.", "values": {"sites": {"Sr": {"Vzz_1e21_V_per_m2": -1.99, "asymmetry": 0.85, "isotope": "87Sr", "quadrupole_coupling_size_MHz": 14.7, "highest_NQR_line_MHz": 2.3}, "Ag": {"Vzz_1e21_V_per_m2": -4.61, "asymmetry": 0.0}, "Ga1": {"Vzz_1e21_V_per_m2": -4.55, "asymmetry": 0.0, "Vzz_axis": "along c", "isotope": "69Ga", "quadrupole_coupling_size_MHz": 18.8, "highest_NQR_line_MHz": 9.41}, "Ga2": {"Vzz_1e21_V_per_m2": -5.94, "asymmetry": 0.0, "Vzz_axis": "along c", "isotope": "69Ga", "quadrupole_coupling_size_MHz": 24.5, "highest_NQR_line_MHz": 12.3}, "Ga3": {"Vzz_1e21_V_per_m2": -5.84, "asymmetry": 0.0, "Vzz_axis": "along c", "isotope": "69Ga", "quadrupole_coupling_size_MHz": 24.1, "highest_NQR_line_MHz": 12.1}, "Ga4": {"Vzz_1e21_V_per_m2": -1.82, "asymmetry": 0.3, "Vzz_axis": "along c (towards a neighbouring Ga)", "isotope": "69Ga", "quadrupole_coupling_size_MHz": 7.54, "highest_NQR_line_MHz": 3.83}, "Ga5": {"Vzz_1e21_V_per_m2": 0.97, "asymmetry": 0.05, "Vzz_axis": "at right angles to c", "isotope": "69Ga", "quadrupole_coupling_size_MHz": 4.02, "highest_NQR_line_MHz": 2.01}}}, "structure": {"cell": {"a": 4.406, "c": 10.839}, "sites": [["Sr", "2g", 0, 0.5, 0.2524], ["Ag", "1a", 0, 0, 0], ["Ga", "1b", 0.5, 0.5, 0], ["Ga", "1c", 0.5, 0.5, 0.5], ["Ga", "1d", 0, 0, 0.5], ["Ga", "2g", 0, 0.5, 0.6325], ["Ga", "2g", 0, 0.5, 0.8665]], "relaxed_in": "r²SCAN", "starting_structure": "a calculated one from the Alexandria database"}, "ground_state": {"method": "r²SCAN", "program": "dft", "energy_above_hull_meV_per_atom": 1, "magnetic_order": "none"}, "notes_on_the_results": {"notes": ["At Ga4, a coarser mesh of k-points changes the gradient by 6%.", "At Ga5, a coarser mesh of k-points changes the gradient by 16%.", "By Löwdin's projections, Ga1's p orbital along the axis of Vzz holds 0.78 electrons, and the two across it 0.71 each on average; Ga2's p orbital along the axis of Vzz holds 0.77 electrons, and the two across it 0.61 each on average; Ga3's p orbital along the axis of Vzz holds 0.76 electrons, and the two across it 0.61 each on average. These counts move charge from anions to cations, so they compare only between sites with like neighbours, and to about 0.03 electron. In our tests an imbalance of under 0.2 electron followed the gradient poorly.", "At Sr and Ag, a coarser mesh of k-points may change the gradient by up to a quarter, or by 0.04 × 10²¹ V/m² where it is small.", "Where the asymmetry is near 1, Vzz's sign and axis say little."]}, "run_times": {"this_property": ["r²SCAN single point with electric field gradients (10 atoms, 1,960 k-points): 29 s on 16 vCPUs (AMD EPYC).", "r²SCAN single point with electric field gradients (10 atoms, 864 k-points): 47 s on 4 vCPUs (AMD EPYC).", "r²SCAN single point (10 atoms, 432 k-points): 46 s on 4 vCPUs (AMD EPYC).", "Together these used 14 vCPU-minutes."]}}